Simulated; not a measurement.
{"formula": "Na4Pa3NbN8", "space_group": "R-3m", "property": "refractive index and optical absorption", "method": {"name": "r²SCAN by independent particles, moved to HSE06's gap, without excitons, local fields, phonons or spin–orbit coupling", "program": "dft", "known_error": "In our tests on 54 crystals with direct gaps over 1.2 eV, it missed the refractive index measured below the gap by 3% on average, while Abbe numbers were about a quarter too high, and absorption near the edge was often only half the measured."}, "notes": ["If p, d or f levels of Pa form a band edge, spin–orbit coupling mixes them, which can brighten a weak or forbidden transition, though not one that parity forbids. r²SCAN misplaces the f levels of Pa, so the transitions from or to them are unreliable.", "The onsets share the error of HSE06's gap. In our three tests on gaps that end in an empty f level, HSE06 without spin–orbit coupling lay 0 to 1.1 eV above the measured optical gap.", "Coordinates of k are in the reciprocal axes of the conventional cell.", "The remaining notes are on the crystal's structure and ground state.", "Few compounds of Pa have been made, so a missing competing phase is likelier than usual.", "The gap in r²SCAN is typically 20 to 30% too narrow, by our tests.", "With spin–orbit coupling a gap in r²SCAN is usually too narrow, so it needn't be nearer the real one than the gap without."], "caution": "Some of these results are doubtful; see the notes after them.", "values": {"refractive_index_at_long_wavelengths": 2.58, "electronic_permittivity": 6.65, "refractive_index_at_589_nm": 2.79, "refractive_index_at_589_nm_by_polarisation": {"across c": 3.0, "along c": 2.32}, "birefringence_at_long_wavelengths": 0.541, "birefringence_at_589_nm": 0.675, "abbe_number": null, "onset_of_direct_absorption_at_1_per_μm_eV": 2.92, "onset_above_band_gap_eV": 0.38, "onset_of_direct_absorption_at_10_per_μm_eV": 3.05, "direct_absorption_at_589_nm_per_μm": 0, "efficiency_of_an_ideal_solar_cell_0.5_μm_thick_by_direct_absorption_percent": 5.0}, "structure": {"cell": {"a": 6.916, "c": 16.926}, "sites": [["Na", "3a", 0, 0, 0], ["Na", "9e", 0.5, 0, 0], ["Pa", "9d", 0.5, 0, 0.5], ["Nb", "3b", 0, 0, 0.5], ["N", "6c", 0, 0, 0.23], ["N", "18h", 0.1588, 0.8412, 0.5623]], "relaxed_in": "r²SCAN", "starting_structure": "a calculated one from the Alexandria database"}, "ground_state": {"method": "r²SCAN", "program": "dft", "energy_above_hull_meV_per_atom": 41, "magnetic_order": "none"}, "notes_on_the_results": {"notes": ["Every transition is moved up by 0.87 eV, which makes the least direct gap 2.83 eV, as in HSE06. The band gap in HSE06 is 2.54 eV, and without phonons nothing is absorbed between the two. The calculated cell is nearly 4 copies of a smaller one, whose bands it folds together, so the least direct gap here may be an indirect gap of that smaller cell.", "The transition across r²SCAN's least direct gap, at the zone-boundary point k = (0, 0, 1.5) in this cell's folded zone, is forbidden or nearly so: its Kane energy 2|p|²/m is under 0.01 eV. The first transition at that point whose mean Kane energy is 1 eV or more lies 0.57 eV higher.", "The polarisations' onsets lie close together: their spread, from where one reaches 1 per μm to where all do, is 0.02 eV.", "Up to 10 eV, the mean ε₂, smoothed by 0.1 eV, has peaks of 7.8 at 4.6 eV, 7.1 at 6.8 eV and 5.5 at 9.7 eV.", "The mean index rises by 0.2189 from 656 to 486 nm, for an Abbe number of 8.2, which doesn't count, since with phonons the crystal would absorb some of that light across its indirect gap.", "Sunlight (AM1.5G) offers 5.7 mA/cm² above the band gap of 2.54 eV, of which a film 500 nm thick on a mirror, with no reflection at its front, absorbs 2.4 by direct transitions. With only the radiative loss of a perfect absorber with that gap, a film's efficiency would be 5.0%.", "Spin–orbit coupling, which is left out, narrows the band gap by 0.43 eV, and may move the onsets by as much. A solar cell's efficiency could be far from this one."]}, "run_times": {"this_property": ["HSE06 single point with band energies (16 atoms, 50 k-points, bands at 3 k-points): 47 s on 16 vCPUs (Intel Xeon).", "r²SCAN single point with independent-particle optics (16 atoms, 4×4×4 k-mesh, 155 bands, k·p interpolation between the k-points): 92 s on 4 vCPUs (Intel Xeon).", "r²SCAN single point with independent-particle optics (16 atoms, 4×4×4 k-mesh, 1 k-point for the optics, 65 empty bands): 25 s on 4 vCPUs (Intel Xeon).", "Together these used 20 vCPU-minutes."]}}